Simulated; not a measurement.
{"formula": "Al2O3", "space_group": "R-3c", "property": "the band gap in LAK, TASK, mTASK or HLE17, semilocal stand-ins for a hybrid", "method": {"name": "a meta-GGA made for gaps, starting from the crystal as relaxed in r²SCAN", "program": "VASP 6.6.1", "settings": {"functional": "HLE17"}, "run_in": "HLE17", "in_general": "Each meta-GGA is self-consistent on the ground state's structure and magnetic order, without spin–orbit coupling. In our tests against measured gaps, mean errors for s–p semiconductors and wide-gap insulators were: TASK +0.1 and −0.5 eV, mTASK +0.4 and +0.5, LAK −0.2 and −2.4, HLE17 −0.3 and −1.7, and r²SCAN −0.6 and −2.5. All were low for oxides with empty d shells, and TASK averaged −0.7 in oxides and fluorides. VASP gives the levels, and our own scripts find the band edges. Any check in GPAW calls Libxc through a wrapper of our own for LAK and HLE17, and makes some of its PAW files afresh.", "caveats": ["HLE17's authors scaled its exchange and correlation empirically, partly to match semiconductors' measured band gaps, and this crystal may have been among those used."]}, "structure": {"cell": {"a": 4.759, "c": 12.995}, "sites": [["Al", "12c", 0, 0, 0.1481], ["O", "18e", 0.3064, 0, 0.25]], "relaxed_in": "r²SCAN", "starting_structure": "a measured one from the Crystallography Open Database"}, "values": {"band_gap_in_HLE17_in_eV": 7.02, "excess_of_the_least_direct_gap_over_the_band_gap_in_HLE17_in_eV": 0}, "notes_on_the_results": {"notes": ["Band gap in HLE17, by VASP, on the structure that r²SCAN gave: 7.02 eV, direct, at Γ.", "Band gap in r²SCAN itself, by our DFT code in the ground state: 7.14 eV, direct, at Γ."]}, "run_times": {"this_calculation": ["VASP, HLE17 ground state and band-edge search (10 atoms, 100 k-points): 59 s on 16 vCPUs (AMD EPYC)."]}}